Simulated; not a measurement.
{"formula": "Y5Pt3", "space_group": "P6_3/mcm", "property": "electron–phonon coupling and superconductivity", "method": {"name": "An attempt at harmonic phonons and their coupling to the electrons by linear response in r²SCAN, without spin–orbit coupling", "program": "dft", "known_error": "In our tests, several metals that have been made had an imaginary phonon in PBEsol, and of the 48 that didn't, three had one in r²SCAN."}, "notes": ["The remaining notes are on the crystal's structure and ground state.", "A real form can lie above another if it is made at high pressure or temperature. DFT can also misrank two forms, as r²SCAN puts rutile above anatase, and hcp Co above bcc."], "structure": {"cell": {"a": 8.445, "c": 6.193}, "sites": [["Y", "4d", "1/3", "2/3", 0], ["Y", "6g", 0.248, 0, 0.25], ["Pt", "6g", 0.6055, 0, 0.25]], "relaxed_in": "r²SCAN", "starting_structure": "a calculated one from the Materials Project"}, "values": {"electron_phonon_coupling_lambda": null, "superconducting_temperature_K": null}, "ground_state": {"method": "r²SCAN", "program": "dft", "energy_above_hull_meV_per_atom": 41, "magnetic_order": "none"}, "notes_on_the_results": {"notes": ["No value is given. In r²SCAN it has an imaginary harmonic phonon, of 4.0i meV at Γ. The crystal may distort, or be held by its atoms' own motion, or the functional may be wrong. A mode this small can also come from too few k-points. Over the two modes of that frequency, Y has 60% of the atoms' mean square displacement and Pt 40%. That displacement is 73% along c and 27% in the plane of a and b. Of the mean square motion between Y and its nearest neighbours (Pt and Y), 1% is along the bonds and the rest across them. Spin–orbit coupling is left out, which may matter with Pt.", "The remaining notes are on the crystal's structure and ground state.", "The crystal lies 41 meV per atom above another structure of this formula, one from Alexandria in space group P4/ncc."]}, "run_times": {"this_property": ["r²SCAN single point, 2 runs (16 atoms): 10 s (36 k-points) and 24 s (288 k-points) on 4 vCPUs (AMD EPYC).", "r²SCAN relaxation (16 atoms, 150 k-points, 3 steps): 10 s on 16 vCPUs (AMD EPYC).", "r²SCAN DFPT electron–phonon coupling with its ground state, Boltzmann resistivity and Eliashberg equations, stopped early after an imaginary phonon (16 atoms, 6×6×6 k-mesh, 2×2×2 q-mesh): 9.4 min on 60 vCPUs (Intel Xeon).", "Together these used 9.5 vCPU-hours."]}}